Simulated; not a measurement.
{"formula": "C9H7BrCl3N3", "space_group": "P2_1", "property": "Bader charges", "method": {"name": "r²SCAN+rVV10, with Bader's analysis of the density", "program": "our DFT code", "known_error": "In our tests on over 100 crystals, our DFT code's and VASP's mean charges of an element differed by 0.01 e in the median, and by about 0.3 e at most, in perchlorates, where our DFT code's match a calculation with all the electrons."}, "notes": ["Sites are numbered by element in the order of the structure's list, and are given only where an element's atoms differ by 0.05 e or more.", "A Bader charge is not an oxidation state: in a salt it's usually smaller, and in an alloy it also counts how the atoms share the space.", "Our own script averages the atoms' charges, and gives any maximum of the density on a bond between two like atoms of a non-metal or metalloid to those atoms.", "The remaining notes are on the crystal's structure and ground state.", "In a crystal of molecules, the gap in r²SCAN+rVV10 was typically 35 to 45% narrower than by G₀W₀ in our tests."], "structure": {"cell": {"a": 9.46, "b": 6.7, "c": 9.674, "beta": 110.42}, "sites": [["C", "2a", -0.0066, 0.0025, 0.2613], ["C", "2a", 0.0083, 0.003, 0.4094], ["C", "2a", 0.0419, 0.5041, 0.3783], ["C", "2a", 0.1147, 0.0037, 0.7045], ["C", "2a", 0.1391, 0.0007, 0.2566], ["C", "2a", 0.1558, 0.5041, 0.3038], ["C", "2a", 0.1837, 0, 0.1244], ["C", "2a", 0.2187, 0.0028, 0.6355], ["C", "2a", 0.3872, 0.0037, 0.7145], ["H", "2a", 0.1036, 0.5141, 0.1842], ["H", "2a", 0.2238, 0.3685, 0.3322], ["H", "2a", 0.1488, 0.1386, 0.0618], ["H", "2a", 0.1531, 0.0046, 0.8233], ["H", "2a", 0.1303, 0.8757, 0.0516], ["H", "2a", 0.2339, 0.6283, 0.3441], ["H", "2a", 0.3054, -0.0145, 0.1559], ["N", "2a", 0.0933, 0.5042, 0.5241], ["N", "2a", 0.1646, 0.0019, 0.4851], ["N", "2a", 0.2441, 0.0004, 0.393], ["Br", "2a", 0.1903, 0.5038, 0.895], ["Cl", "2a", 0.4336, 0.0074, 0.9093], ["Cl", "2a", 0.4664, 0.221, 0.6636], ["Cl", "2a", 0.4678, 0.7843, 0.6681]], "relaxed_in": "r²SCAN+rVV10", "starting_structure": "a measured one from the Crystallography Open Database"}, "values": {"mean_charges_e": {"C": 0.33, "H": 0.06, "N": -0.96, "Br": -0.03, "Cl": -0.15}, "charges_of_unlike_sites_e": {"C1": -0.07, "C2": 0.97, "C3": 0.64, "C4": 0.04, "C5": 0.54, "C6": -0.03, "C7": -0.01, "C8": 0.48, "C9": 0.4, "H1": 0.02, "H2": 0.07, "H3": 0.04, "H4": 0.1, "H5": 0.04, "H6": 0.07, "H7": 0.06, "N1": -1.29, "N2": -0.91, "N3": -0.67}, "mean_basin_volumes_Å3": {"C": 8.6, "H": 6.5, "N": 13.2, "Br": 36.8, "Cl": 29.3}}, "ground_state": {"method": "r²SCAN+rVV10", "program": "our DFT code", "energy_above_hull_meV_per_atom": 326, "magnetic_order": "none"}, "notes_on_the_results": {"notes": ["The remaining notes are on the crystal's structure and ground state.", "Its volume ends 6% smaller than in the measured structure from which it began. The calculation leaves out thermal and zero-point expansion."]}, "run_times": {"this_property": ["Our DFT code, r²SCAN+rVV10 single point with Bader charges (46 atoms, 72 k-points): 37 s on 16 vCPUs (AMD EPYC)."]}}